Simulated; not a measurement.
{"formula": "CaTi2O2(PO4)2", "space_group": "Fdd2", "property": "spontaneous polarisation and its reversal", "method": {"name": "r²SCAN, by the Berry phase along a path from a relaxed non-polar structure, at 0 K", "program": "The DFT code, with our own scripts for that structure, the path, the branch and the barrier", "known_error": "In our tests on 22 ferroelectric phases, the polarisation at 0 K was typically 28% from the one measured at finite temperature and usually too high, by half or more in all five with barriers under 5 meV per atom. At worst it was 6.6 times the measured one in SrBi₂Ta₂O₉ and 3.5 times in Sn₂P₂S₆, or 1.9 and 2.3 times other published values, which we took up only after seeing those misses. No measurement tests the barrier or the field."}, "notes": ["The polarisation is the change from the reference, a non-polar structure halfway to the reversed crystal, on the one branch that the Berry phase follows over 5 points of a path from there to the crystal, which are interpolated and not relaxed. It is the charge that this route carries, and one that moves other atoms, or turns whole molecules, can give another size or the opposite sign.", "The reference was relaxed with its symmetry held, and is given with its own axes, origin and order of sites.", "The reference is the top of the path. Another route could be easier.", "The ideal field comes from the path's steepest slope of the energy against the polarisation, with the whole crystal turning over at once. Real crystals switch at far lower fields, by moving the walls between domains, if they don't break down first.", "Of six far references that were found, DFT was given only the two that a learned potential, PET-OMat, chose after relaxing each itself. No value here is the potential's.", "References were sought only in the crystal's primitive cell. An antipolar order that needs a larger cell wasn't tried, and could lie far lower, even below the crystal.", "The remaining notes are on the crystal's structure and ground state.", "In a wide-gap oxide of Ti, V, Nb, Ta, Mo or W, the gap in r²SCAN is typically 0 to 15% below the measured edge of absorption, by our tests."], "caution": "Some of these results are doubtful; see the notes after them.", "structure": {"cell": {"a": 11.732, "b": 16.102, "c": 7.223}, "sites": [["Ca", "8a", 0, 0, 0], ["Ti", "16b", 0.1152, 0.1201, 0.6108], ["P", "16b", 0.0002, 0.2081, 0.9953], ["O", "16b", 0.0001, 0.4171, 0.9955], ["O", "16b", 0.0117, 0.15, 0.828], ["O", "16b", 0.0141, 0.3482, 0.6659], ["O", "16b", 0.1045, 0.2347, 0.4766], ["O", "16b", 0.1071, 0.2631, 0.0139]], "relaxed_in": "r²SCAN", "starting_structure": "a calculated one from the Materials Project"}, "values": {"spontaneous_polarisation_μC_per_cm2": 13.7, "switching_barrier_upper_bound_meV_per_atom": 4.3, "polar_well_depth_upper_bound_meV_per_atom": 4.3, "ideal_switching_field_upper_bound_MV_per_cm": 6.9, "its_components_along_the_axes_μC_per_cm2": {"c": -13.7}, "quanta_between_branches_μC_per_cm2": {"c": 33.9}, "shifts_along_the_polarisation_Å": {"Ca": -0.03, "Ti": 0.07, "P": 0.0, "O1": 0.0, "O2": -0.01, "O3": -0.01, "O4": 0.02, "O5": -0.01}, "reference_band_gap_eV": 2.57, "reference_energy_above_the_crystal_meV_per_atom": 4.3, "reference_structure": {"space_group": "Fddd", "origin_choice": 2, "cell": {"a": 7.244, "b": 11.579, "c": 16.161}, "sites": [["Ca", "8a", 0.125, 0.125, 0.125], ["Ti", "16d", 0.5, 0.5, 0.5], ["P", "16g", 0.125, 0.125, 0.333], ["O", "16g", 0.125, 0.125, 0.5401], ["O", "32h", 0.044, 0.3636, 0.5261], ["O", "32h", 0.1086, 0.0178, 0.8611]]}}, "ground_state": {"method": "r²SCAN", "program": "dft", "energy_above_hull_meV_per_atom": 44, "magnetic_order": "none"}, "notes_on_the_results": {"notes": ["The shifts of the crystal's sites run from the reference to the crystal, and are measured from the mean of the O atoms. The largest shift in any direction is 0.16 Å, of Ti.", "The path has a gap at every point that was calculated.", "The search went on to far references, which take a large shear, or a shift of over 1.2 Å for some atom or 0.56 Å as a root mean square. Their paths' values are printed only for comparison, since a real crystal may well not switch by so long a route.", "A far one, in space group C2/m, lies 252 meV per atom above the crystal. Its unrelaxed path's barrier is 439 meV per atom, and it carries 3.3 μC/cm².", "A far one, in space group I222, lies 250 meV per atom above the crystal. Its unrelaxed path's barrier is 739 meV per atom, and it carries 54.2 μC/cm²."]}, "run_times": {"this_property": ["r²SCAN relaxation, 5 runs (30 atoms): from 5 s (36 k-points, 2 steps) to 25 s (32 k-points, 7 steps) on 16 vCPUs, summing to 64 s.", "r²SCAN single point, 3 runs (30 atoms): from 8 s to 13 s (both of those: 135 k-points) on 16 vCPUs, summing to 31 s.", "r²SCAN single point with band energies, 6 runs (30 atoms): from 4 s (36 k-points, bands at 15 k-points) to 24 s (32 k-points, bands at 46 k-points) on 16 vCPUs, summing to 81 s.", "r²SCAN single point with band energies (30 atoms, 32 k-points, bands at 4 k-points): 10 s on 4 vCPUs (AMD EPYC).", "r²SCAN single point with Berry-phase polarisation, 5 runs (30 atoms, 4×4×4 k-mesh): 16 to 20 s each on 4 vCPUs (AMD EPYC), summing to 90 s.", "r²SCAN single point with Berry-phase polarisation, 21 runs (30 atoms): from 7 s to 26 s (both of those: 4×4×4 k-mesh) on 16 vCPUs, summing to 4.9 min.", "The learned potential PET-OMat, screening of polarisation-switching paths (30 atoms, 6 paths): 47 s on 4 vCPUs (AMD EPYC).", "Together these used 2.3 vCPU-hours."]}}